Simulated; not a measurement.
{"series": "The hop of an interstitial Co in crystals with a gap, at the charge 0", "what_changes": "the host", "about": "These values are gathered from the members' own records, and the series may have further members that aren't given here. A pair of members is compared in the methods that have both. The methods disagree on it if two put it in opposite orders, each by more than any stated margin, and it's otherwise too close to tell if one is within that margin. Signs are counted likewise. A percentage is null where the mean size is within the margin. Agreement between methods doesn't show that they're right.", "quantities": [{"quantity": "the migration volume, in Å³", "methods_and_checks": ["Plane-wave PAW DFT, from supercells' stresses, with each method on its own lattice. This kind missed its check against measurements. The main methods missed five measured migration volumes, all small, by 93% of their mean size on average. Only one was in a host with a gap, germanium, where r²SCAN has the right sign but over twice the size. No saddle's anisotropy was checked. A migration volume can depend on the supercell's size, mostly in oxides and Ge. In r²SCAN a larger supercell changed 13 of 77 migration volumes by over 10% and 0.5 Å³, with a median of 19% among those. Ten of them were among the 32 in oxides, and two among the five in Ge."], "members": [{"member": "3C-SiC", "r²SCAN": 4.6, "PBEsol": 4.4}, {"member": "4H-SiC", "r²SCAN": 6.0}, {"member": "diamond", "r²SCAN": -0.6, "PBEsol": -0.6}, {"member": "hexagonal La2O3"}, {"member": "monoclinic HfO2"}, {"member": "orthorhombic Si2N2O"}, {"member": "polar Hf0.5Zr0.5O2 with its cations ordered"}, {"member": "polar orthorhombic HfO2"}, {"member": "rhombohedral LaAlO3", "note": "This volume probably depends on the supercell."}, {"member": "silicon", "HSE06": 4.2, "DD-r²SCAN": 4.6}, {"member": "wurtzite BeO"}, {"member": "zinc-blende BAs", "r²SCAN": 4.2, "HSE06": 3.8, "DD-r²SCAN": 4.0}, {"member": "zinc-blende BN", "PBEsol": -0.9}, {"member": "zircon-type HfSiO4"}, {"member": "θ-Al2O3"}]}]}